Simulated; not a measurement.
{"formula": "La4SbTe7", "space_group": "P-4m2", "property": "optical response and colour of a metal", "method": {"name": "r²SCAN+rVV10", "program": "dft", "known_error": "In our tests on 21 metals, its reflectance near 633 nm missed the measured one by 4 percentage points in the median, but by 19 to 28 in copper, TiN and AuAl₂, and in an earlier test by 38 in VN."}, "notes": ["The spectrum is that of independent particles, without local fields or spin–orbit coupling. The free electrons' damping isn't calculated, but taken as 0.1 eV. The transitions between bands are smeared by 0.1 eV, and their lifetimes, which would smooth peaks and dips, are left out.", "A reflectance is a flat surface's at normal incidence, and the colour is that of its mirror reflection in daylight. They and ε are means over polarisations. The film is free-standing and has that mean ε, and the sunlight is AM1.5G. The sphere is far smaller than the wavelength, and a value for a range is a mean over photon energy. The dip is the lowest clear local minimum from 390 to 750 nm, and its place is only rough.", "r²SCAN+rVV10 misplaces the f levels of La, so the transitions from or to them are unreliable.", "The lowest plasmon is taken as the first energy at which ε₁ rises through zero with an ε₂ under 2, or under 5 if that zero is sharp. The strongest peak of energy loss can lie far higher. Over 8 eV ε₁ often grazes zero, so the plasmon can be many eV wide, and another zero could have counted. Its energy hasn't been tested against measurement."], "values": {"unscreened_plasma_energy_of_free_electrons_eV": 4.68, "least_unscreened_plasma_energy_over_polarisations_eV": 0.15, "polarisation_of_plasmon_and_onset": "across c", "lowest_plasmon_eV": 15.14, "interband_onset_eV": null, "reflectance_percent": {"450 nm": 34, "550 nm": 28, "633 nm": 25, "650 nm": 25}, "permittivity_at_633_nm": {"ε1": 6.4, "ε2": 3.8}, "dip_in_reflectance": {"wavelength_nm": 650, "reflectance_percent": 25}, "interband_ε2": {"0.5 eV": 11, "0.75 eV": 3.5, "1 eV": 2.4, "1.25 eV": 1.6, "1.5 eV": 1.7, "2 eV": 3.7, "3 eV": 9.7, "5 eV": 11}, "colour_CIELAB": {"L*": 60, "a*": -1, "b*": -9, "C*": 9}, "sunlight_absorbed_by_an_opaque_piece_percent": 53, "daylight_through_a_10_nm_film_percent": 56, "width_of_hyperbolic_range_eV": 1.28, "absorption_of_a_small_sphere_in_water_um2_per_um3": {"400 to 700 nm": 11, "700 to 1350 nm": 13}, "mean_interband_ε2_from_800_to_2500_nm": 3.2}, "structure": {"cell": {"a": 4.504, "c": 18.696}, "sites": [["La", "2g", 0, 0.5, 0.1388], ["La", "2g", 0, 0.5, 0.6362], ["Sb", "1a", 0, 0, 0], ["Te", "1b", 0.5, 0.5, 0], ["Te", "1c", 0.5, 0.5, 0.5], ["Te", "1d", 0, 0, 0.5], ["Te", "2g", 0, 0.5, 0.3176], ["Te", "2g", 0, 0.5, 0.8142]], "relaxed_in": "r²SCAN+rVV10", "starting_structure": "a calculated one from the Materials Project"}, "ground_state": {"method": "r²SCAN+rVV10", "program": "dft", "energy_above_hull_meV_per_atom": 1, "magnetic_order": "none"}, "notes_on_the_results": {"notes": ["The free electrons' plasma energy is 4.68 eV (5.7 across c and 0.1 along c). The plasmon is given for light polarised across c, where the crystal conducts best. That polarisation's ε₁ first rises through zero at 1.76 eV, but with an ε₂ of 3.3 that is too damped to count as a plasmon. With such a loss a zero counts only if its width is under a fifth of its energy, and this one's width is 0.46 eV. The lowest zero that is sharp, or has little loss, is the plasmon at 15.14 eV.", "Up to 8 eV, the mean ε₂ of the transitions between bands has a local peak of 12 at 4.2 eV. For light polarised across c, the ε₂ of the transitions between bands is already over 1 at 0.3 eV, the lowest energy that is looked at, so no onset is given. A clear window, in which it stays under 1 just above the plasmon, is looked for only where the plasmon lies under 5 eV.", "At 633 nm, by axis, ε is 2.5 + 3.9i across c and 14 + 3.7i along c. Depending on the polarisation, it reflects 20% across c and 35% along c, a contrast of 15 points.", "Between 0.5 and 5 eV, a small sphere of it in water absorbs with its most prominent peak at 1.56 eV, where its cross-section for each volume is 39 μm² per μm³ and ε is −3.5 + 2.9i for the polarisation that absorbs most. The sphere's plasmon needs ε₁ near −3.5 and a small ε₂.", "From 0.3 eV, the lowest energy that is looked at, to 1.58 eV the crystal is hyperbolic: ε₁ is negative for one polarisation and positive for another, and in both larger in size than ε₂. The loss matters least at 0.80 eV, where ε is −45 + 11i across c and 12 + 0.73i along c. Its upper end is set by the negative ε₁, and just beyond it ε is −2.9 + 3.0i across c."]}, "run_times": {"this_property": ["r²SCAN+rVV10 single point with independent-particle optics (12 atoms, 196 k-points, 98-point k-mesh for the optics, 238 bands, k·p interpolation between the k-points): 9.7 min on 4 vCPUs (Intel Xeon Platinum 8488C)."]}}